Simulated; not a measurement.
{"formula": "Pd6InGa", "space_group": "P4/mmm", "property": "plasma frequency and Fermi velocity", "method": {"name": "r²SCAN", "program": "The DFT code and BoltzTraP2 26.3.1", "known_error": "In our tests on 28 metals, its plasma frequencies missed the measured ones by 13% in the median and were mostly too high, most of all in the magnets Fe and FeSn, at 1.7 and 2.6 times the measured."}, "notes": ["BoltzTraP2 interpolated the bands from 7140 irreducible k-points. The sums over the Fermi surface are at 300 K, without spin–orbit coupling. The plasma frequency is Drude's, unscreened. All electrons are taken to have one mean free path λ, which isn't calculated. Correlations that make electrons heavier are left out."], "structure": {"cell": {"a": 3.964, "c": 7.804}, "sites": [["Pd", "1a", 0, 0, 0], ["Pd", "1b", 0, 0, 0.5], ["Pd", "4i", 0, 0.5, 0.2607], ["In", "1c", 0.5, 0.5, 0], ["Ga", "1d", 0.5, 0.5, 0.5]], "relaxed_in": "r²SCAN", "starting_structure": "a calculated one from the Alexandria database"}, "values": {"plasma_frequency_eV": 4.83, "rms_fermi_velocity_1e5_m_per_s": 4.16, "resistivity_times_mean_free_path_1e-16_ohm_m2": 10.4, "lowest_plasma_frequency_eV": 4.74, "highest_plasma_frequency_eV": 4.87, "resistivity_times_mean_free_path_along_best_axis_1e-16_ohm_m2": 10.3, "resistivity_times_mean_free_path_along_worst_axis_1e-16_ohm_m2": 10.4}, "ground_state": {"method": "r²SCAN", "program": "dft", "energy_above_hull_meV_per_atom": 48, "magnetic_order": "none"}, "notes_on_the_results": {"notes": ["The plasma frequency is 4.87 eV in the ab plane and 4.74 along c, with a root mean square of 4.83. On their own k-mesh, these sums have 0.79 states per eV and atom at the Fermi level.", "The resistivity times λ is 10.4 × 10⁻¹⁶ Ω m² in the ab plane and 10.3 along c, with a harmonic mean of 10.4."]}, "run_times": {"this_property": ["r²SCAN single point with band energies, 2 runs (8 atoms, 384 k-points): 14 s (bands at 72 k-points) and 18 s (bands at 168 k-points) on 4 vCPUs (AMD EPYC).", "r²SCAN single point with band energies, 16 runs (8 atoms, 384 k-points): from 10 s (bands at 405 k-points) to 21 s (bands at 1,190 k-points) on 16 vCPUs (AMD EPYC), summing to 4.1 min.", "BoltzTraP2, band interpolation and Boltzmann transport, 5 runs (8 atoms, 7 bands): from 7 s (72 irreducible k-points) to 75 s (2,601 irreducible k-points) on 4 vCPUs (AMD EPYC), summing to 2.0 min.", "BoltzTraP2, band interpolation and Boltzmann transport (8 atoms, 7 bands, 7,140 irreducible k-points): 8.3 min on 32 vCPUs (AMD EPYC).", "Together these used 5.7 vCPU-hours."]}}